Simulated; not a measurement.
{"property": "segregation of a dopant, solute or vacancy to a planar fault", "host": "Al", "host_structure": "fcc", "fault": "intrinsic stacking fault on (1 1 1)", "guest": "Nb on a site of Al", "series": ["Guests on sites of Al at the intrinsic stacking fault on (1 1 1) in fcc Al"], "definition": "A segregation energy is that of the cell with the guest at a site, less that with it at the reference, 12.7 Å from the fault's middle. A negative one means that the fault binds the guest.", "method": "r²SCAN in VASP 6.6.1, with plane waves and PAW, in a fixed periodic cell of 132 sites, in which the faults lie 25 Å apart and the guest 9.8 Å from its images. The learned potential PET-MAD, which knows no charge, relaxed 15 starts, with the guest or its neighbours pushed off each site. r²SCAN relaxed every atom, from each ideal site, with no shake to break a start's symmetry. It took the PAW files Al and Nb_sv, and our own optimiser moved the atoms. Any Bader charges are critic2's, on VASP's grid, and any moments are within the PAW spheres. The plane waves had a cutoff of 370 eV, with Gaussian smearing of 0.2 eV, and energies are taken to zero width. It was relaxed on 4×4×1 k-points, and its energy is on 10×10×3. Each final structure was run with and without spin, on the coarser mesh, and the lower state kept. PBEsol and RPBE repeated the main sites as single points on r²SCAN's structures, at 370 and 370 eV. The structures were scaled by 1.007 for PBEsol and 1.018 for RPBE, which brings the pure host to that functional's own volume. There is no spin–orbit coupling, and no vibration or temperature. Neighbours are listed out to 3.44 Å, or to 1.22 times the nearest one's distance if that is more. The clean fault's and the perfect crystal's values are from smaller cells, with their own meshes and cutoffs.", "known_errors": "No segregation energy has been checked directly. The changes that they imply in an intrinsic fault's energy missed their check against four measured alloys of Cu and Ag, with 5 to 10% of solute: all fell, as measured, but the median error was 75% (8 mJ/m²), and the three of Cu fell too far. Wider or longer cells, or denser k-meshes, moved the energies of ten substitutional solutes in nonmagnetic elemental metals by 0.005 eV (5%) on average, and at most by 0.02. Larger cells weren't tried in compounds. A search with three times the starts and no symmetry changed one of 13 cases drawn at random, none of them an interstitial, by over 0.01 eV. That was Ni in TiN, by 0.06, which can leave its site in several directions. A metal's expansion is an estimate, corrected by the finer mesh's stress and a guessed stiffness, and can differ by 0.05 Å from its relaxed structure's. Any checks and tests that are quoted were made in another program, our DFT code, on like cells. On six nonmagnetic solutes in metals, the two programs' segregation energies differed on average by 0.005 eV (6%) in r²SCAN, and 0.006 (9%) in PBEsol and RPBE.", "doubts": ["Some of these results are doubtful; see the notes after them."], "segregation_energy_on_the_site_nearest_the_fault's_middle_eV": {"r2SCAN": -0.13, "PBEsol": -0.064, "RPBE": -0.059}, "agreement": "The methods agree on the sign. They span 0.071, or 84% of their mean size.", "sites": [{"height_ang": -1.17, "segregation_energy_eV": {"r2SCAN": -0.13, "PBEsol": -0.064, "RPBE": -0.059}, "r2SCAN": {"without_the_guest": {"stacking": "hexagonal", "neighbours_ang": "6 Al at 2.821, 3 Al at 2.832, 3 Al at 2.846"}, "neighbours_ang": "3 Al at 2.801, 6 Al at 2.827, 3 Al at 2.852", "move_off_the_site_ang": 0.08, "bader_charge_e": -0.3, "segregation_on_the_coarser_mesh_eV": -0.129}}, {"height_ang": -3.48, "segregation_energy_eV": {"r2SCAN": -0.034, "PBEsol": 0.029, "RPBE": 0.035}, "r2SCAN": {"without_the_guest": {"stacking": "cubic", "neighbours_ang": "3 Al at 2.816, 6 Al at 2.821, 3 Al at 2.832"}, "neighbours_ang": "3 Al at 2.795, 6 Al at 2.825, 3 Al at 2.847", "move_off_the_site_ang": 0.08, "bader_charge_e": -0.4, "segregation_on_the_coarser_mesh_eV": -0.018}}, {"height_ang": -5.78, "segregation_energy_eV": {"r2SCAN": -0.016}, "r2SCAN": {"without_the_guest": {"stacking": "cubic", "neighbours_ang": "3 Al at 2.816, 9 Al at 2.821"}, "neighbours_ang": "3 Al at 2.800, 6 Al at 2.815, 3 Al at 2.820", "move_off_the_site_ang": 0.01, "bader_charge_e": -0.4, "segregation_on_the_coarser_mesh_eV": 0.008}}, {"height_ang": -10.39, "segregation_energy_eV": {"r2SCAN": -0.07}, "r2SCAN": {"without_the_guest": {"stacking": "cubic", "neighbours_ang": "12 Al at 2.822"}, "neighbours_ang": "6 Al at 2.812, 6 Al at 2.816", "move_off_the_site_ang": 0.0, "bader_charge_e": -0.4, "segregation_on_the_coarser_mesh_eV": -0.06}}, {"height_ang": -12.69, "role": "the reference", "stands_at_eV": 0.0, "r2SCAN": {"without_the_guest": {"stacking": "cubic", "neighbours_ang": "12 Al at 2.822"}, "neighbours_ang": "12 Al at 2.815", "move_off_the_site_ang": 0.0, "bader_charge_e": -0.4}}], "change_in_the_fault's_energy_for_each_percent_of_those_sites_mJ_per_m2": {"about": "It's an estimate for dilute guests spread at random, with no segregation. One part sums the energies on the 6 atomic planes of Al nearest the fault, and is uncertain by about 9.8, from the reference alone. The other is from the clean fault's energies in our DFT code under biaxial strains of ±2%, as each per cent changes the lattice by +0.044%, taken as alike along all axes.", "r2SCAN": -8.4, "its_parts": {"from_the_sites": -8.4, "from_the_lattice": 0.0}}, "relaxation_volume_at_the_reference_from_the_cell's_pressure_r2SCAN_ang3": 2.1, "clean_fault_r2SCAN": {"energy_mJ_per_m2": 161, "expansion_along_the_normal_ang": 0.05, "volume_for_each_site_ang3": 15.9}, "perfect_crystal_r2SCAN": {"space_group": "Fm-3m (225)", "unstrained_cell_to_which_the_indices_refer": {"a_ang": 3.989, "b_ang": 3.989, "c_ang": 3.989, "alpha": 90.0, "beta": 90.0, "gamma": 90.0}, "bulk_modulus_at_fixed_shape_and_sites_GPa": 93}, "structures_r2SCAN": {"about": "The atoms are those nearest the guest, in Å from it, with z along the fault's normal.", "cell_ang": [[8.462, -4.885, 0.0], [0.0, 9.771, 0.0], [0.0, 0.0, 25.387]], "at_a_height_of_-1.17_ang": ["Nb 0.000 0.000 0.000", "Al 1.429 0.825 2.263", "Al 0.000 -1.650 2.263", "Al -1.429 0.825 2.263", "Al 1.401 2.454 -0.077", "Al 2.826 -0.014 -0.077", "Al -1.425 -2.441 -0.077", "Al 1.425 -2.441 -0.077", "Al -2.826 -0.014 -0.077", "Al -1.401 2.454 -0.077", "Al 1.401 0.809 -2.349", "Al 0.000 -1.618 -2.349", "Al -1.401 0.809 -2.349", "Al -2.867 -1.655 2.264", "Al 2.867 -1.655 2.264", "Al 0.000 3.311 2.264", "Al -2.864 -1.654 -2.404", "Al 2.864 -1.654 -2.404", "Al 0.000 3.307 -2.404", "Al 0.000 0.000 4.588", "Al 2.807 3.255 2.243", "Al 4.223 0.804 2.243", "Al -1.416 -4.059 2.243", "Al 1.416 -4.059 2.243", "Al -4.223 0.804 2.243", "Al -2.807 3.255 2.243", "Al -4.228 -2.441 -0.089", "Al 0.000 4.882 -0.089", "Al 4.228 -2.441 -0.089", "Al 2.795 3.249 -2.398"], "at_the_reference": ["Nb 0.000 0.000 0.000", "Al 1.408 0.813 -2.297", "Al -1.408 -0.813 2.297", "Al 1.408 -0.813 2.297", "Al 0.000 -1.626 -2.297", "Al 0.000 1.626 2.297", "Al -1.408 0.813 -2.297", "Al 1.408 2.439 0.000", "Al 2.816 0.000 0.000", "Al -1.408 -2.439 0.000", "Al 1.408 -2.439 0.000", "Al -2.816 0.000 0.000", "Al -1.408 2.439 0.000", "Al 2.859 1.651 2.320", "Al -2.859 -1.651 -2.320", "Al 0.000 -3.302 2.320", "Al 2.859 -1.651 -2.320", "Al -2.859 1.651 2.320", "Al 0.000 3.302 -2.320", "Al -4.211 -0.797 2.313", "Al 2.796 3.249 -2.313", "Al -2.796 -3.249 2.313", "Al 4.211 0.797 -2.313", "Al -1.415 -4.046 -2.313", "Al 2.796 -3.249 2.313", "Al 1.415 -4.046 -2.313", "Al 4.211 -0.797 2.313", "Al -4.211 0.797 -2.313", "Al -1.415 4.046 2.313", "Al -2.796 3.249 -2.313"]}, "notes_on_the_results": {"doubts": ["The two farthest sites differ by 0.070 eV, or 54% of the largest energy near the fault, so the reference is that uncertain."]}, "run_times": ["r²SCAN relaxation of the perfect crystal, in VASP (1 atoms): 258 s on 16 vCPUs (AMD EPYC).", "r²SCAN relaxation of a fault, with single points of it and of the perfect crystal, in VASP (11 atoms): 968 s on 32 vCPUs (AMD EPYC).", "a search of a guest's sites and forms on the learned potential PET-MAD (132 atoms): 78 s on 16 vCPUs (AMD EPYC).", "r²SCAN runs of the wide cell without a guest, in VASP, 2 runs (132 atoms): 3,953 to 4,060 s each on 32 vCPUs (AMD EPYC).", "r²SCAN relaxation and single point of a guest at one site, in VASP, 5 runs (132 atoms): 3,201 to 8,439 s each on 32 vCPUs (AMD EPYC, Intel Xeon).", "PBEsol search for the perfect crystal's volume, in VASP (1 atoms): 50 s on 16 vCPUs (AMD EPYC).", "PBEsol single points on r²SCAN's structures, in VASP, 3 runs (132 atoms): 1,205 to 2,235 s each on 32 vCPUs (AMD EPYC, Intel Xeon).", "RPBE search for the perfect crystal's volume, in VASP (1 atoms): 55 s on 16 vCPUs (AMD EPYC).", "RPBE single points on r²SCAN's structures, in VASP, 3 runs (132 atoms): 2,161 to 3,133 s each on 32 vCPUs (AMD EPYC, Intel Xeon)."]}